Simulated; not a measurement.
{"formula": "Ag3Cr2O8", "space_group": "Cmce", "property": "Bader charges", "method": {"name": "r²SCAN, with Bader's analysis of the density", "program": "our DFT code", "known_error": "In our tests on over 100 crystals, our DFT code's and VASP's mean charges of an element differed by 0.01 e in the median, and by about 0.3 e at most, in perchlorates, where our DFT code's match a calculation with all the electrons."}, "notes": ["Sites are numbered by element in the order of the structure's list, and are given only where an element's atoms differ by 0.05 e or more.", "A Bader charge is not an oxidation state: in a salt it's usually smaller, and in an alloy it also counts how the atoms share the space.", "Our own script averages the atoms' charges, and gives any maximum of the density on a bond between two like atoms of a non-metal or metalloid to those atoms.", "Electrons between the atoms, as in an electride, count as an atom's unless the density has a maximum there.", "The remaining notes are on the crystal's structure and ground state.", "Without a U, r²SCAN can turn an insulating oxide or halide with moments into a metal.", "r²SCAN can give a metal moments that are too large, or that the real one lacks, and can choose the wrong order."], "caution": "The crystal's structure or ground state is in some doubt; see the notes after the results.", "values": {"mean_charges_e": {"Ag": 0.95, "Cr": 2.17, "O": -0.9}, "charges_of_unlike_sites_e": {"Ag1": 0.85, "Ag2": 0.99, "O1": -0.95, "O2": -0.89, "O3": -0.88}, "mean_basin_volumes_Å3": {"Ag": 15.8, "Cr": 7.4, "O": 14.1}}, "structure": {"cell": {"a": 6.709, "b": 12.321, "c": 8.462}, "sites": [["Ag", "4a", 0, 0, 0], ["Ag", "8e", 0.25, 0.1289, 0.25], ["Cr", "8f", 0, 0.1288, 0.614], ["O", "8f", 0, 0.0222, 0.7357], ["O", "8f", 0, 0.2423, 0.7163], ["O", "16g", 0.203, 0.1238, 0.5038]], "relaxed_in": "r²SCAN", "starting_structure": "a calculated one from the Alexandria database"}, "ground_state": {"method": "r²SCAN", "program": "our DFT code", "energy_above_hull_meV_per_atom": 23, "magnetic_order": "ferromagnetic", "kind_of_order_is_decided_in_this_method": false}, "notes_on_the_results": {"notes": ["The remaining notes are on the crystal's structure and ground state.", "The magnetic order is undecided, since the lowest states are too close to rank with confidence.", "The ground state's Fermi level lies about 0.5 eV below a gap of about 1.2 eV, with 2 holes between them for every 26 atoms."]}, "run_times": {"this_property": ["Our DFT code, r²SCAN single point with Bader charges (26 atoms, 240 k-points, spin-polarised): 54 s on 16 vCPUs (AMD EPYC)."]}}